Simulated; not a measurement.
{"material": "amorphous SiO₂/largely crystalline HfO₂ with an oxide layer of 75% Zr and 25% P", "family": "dipole layers between amorphous silica and largely crystalline hafnia", "design": {"dopant": "P", "codopant": "Zr", "share": 75}, "added_cations_1e14_per_cm2": {"P": 1.81, "Zr": 5.44}, "method": "Learned potentials made this structure. NEP89 quenched the two films, and PET-MAD relaxed them, and then, with every mass set to 25 u, melted the middle of the stack at 5000 K, held it at 3200 K for 4.5 ps, cooled it to 1400 K in 9 ps and then to 100 K, and relaxed it. r²SCAN at 500 eV (PAW, Γ point, dipole correction) then relaxed it for up to 12 steps, towards 0.12 eV/Å. Atoms tagged 0 stayed where the potentials put them, and those tagged 2 moved as one body. The undoped stacks' and crystalline oxides' values were calculated beforehand in the DFT code, with the same PAW files. A threshold shift is the vacuum step of a blank, which is the same stack with a layer of HfO₂, less this stack's. In trials with P alone, no chain of bonds joined the silica to the hafnia in 3 of 16 cells. The shift of such a cell is that of two separate faces with the oxide between them, and not of a bonded gate stack.", "check_against_measurements": "This method missed its check: for six elements, differences between mean shifts were 0.32 V off, where 0.25 was allowed and predicting no change gives 0.44. That supports a large change's direction, and not its size. The other quantities are unchecked. No measured shift was compared for P. No measured shift was compared for Zr.", "limits": "There is no silicon channel, gate metal or fixed charge, and the layer was put at the interface by hand. The potentials have no explicit long-range electrostatics. PET-MAD's energies favour large dipoles more than r²SCAN's do, so it probably exaggerates differences between layers. The slab's free faces can set its gap. The melt's height is fixed by an assumed volume for each oxide, which the added thickness mostly repeats.", "note": "This is one small glass. Its step scatters from glass to glass by 0.6 to 1.2 V, depending on the layer, so only the mean of many is a prediction. A state's shares are as the DFT code divides it among the atoms, and another division would give other shares.", "zero_of_the_shifts": "The blank only adds HfO₂ to HfO₂, which should shift nothing, yet its vacuum step lies 0.26 ± 0.05 V from that of the stack with no layer, for an unknown cause. So the zero of these shifts is unsure by about that much, and those from the blank were mostly more negative than the measured ones. This layer's mean shift is negative from the blank and positive from the stack with no layer, so the calculation doesn't show which way it moves a threshold.", "threshold_shift_of_all_cells_V": {"mean": -0.114, "standard_error": 0.075, "cells": 125, "mean_from_the_stack_with_no_layer": 0.138}, "r2SCAN": {"vacuum_step_hafnia_less_silica_eV": -0.776, "slab_gap_eV": 4.372, "highest_filled_state_shares": {"O": 0.96, "Si": 0.0, "Hf": 0.04, "Zr": 0.0, "P": 0.0}, "lowest_empty_state_shares": {"O": 0.33, "Si": 0.01, "Hf": 0.04, "Zr": 0.62, "P": 0.0}, "threshold_shift_V": -0.641, "largest_force_left_eV_per_angstrom": 0.098, "dopants": {"P": {"effective_coordination_number": 3.97, "oxygen_bond_angstrom": 1.533, "share_of_its_oxygens_on_Si": 0.25, "share_of_its_oxygens_on_Hf": 0.38}, "Zr": {"effective_coordination_number": 5.24, "oxygen_bond_angstrom": 2.08, "share_of_its_oxygens_on_Si": 0.26, "share_of_its_oxygens_on_Hf": 0.39}}, "Si_O_Si_bridges": 44, "oxygens_on_one_Si": 8, "O_O_bonds": 0}, "structure_from_the_learned_potentials": {"cell_angstrom": [10.5, 10.5, 30.0], "elements": "O O O O O O Si O O O O O Si Si O O Si O O Si O O Si Si O O O Si O Si Si O O O O O Si O O O Si O O Si Si Si O Si Si Si Si Si O O Si Si O O O O O Si O O Si O O O O O O O Hf O Hf Hf O Hf Hf Hf O Hf O O O O O O O Hf Hf O Hf Hf O O O O Hf O O O Hf O O O O Hf O O O O O Hf O O O Hf Hf Hf O Hf O O O Hf Hf O O O O O O O O O O Hf Hf O O O Hf O O O Zr P O O O O O O Zr O Zr P Zr O Zr O O O O O O O Zr", "tags": "1101110100001111010000111111010101100110101000101111100111111001100000012111212122221221212121112122112121121112211121111222212211221222212111221111111111111111111111111", "positions_angstrom": [[8.8, 4.268, 11.296], [2.859, 10.475, 12.902], [5.738, 10.232, 6.529], [7.601, 8.7, 12.974], [10.488, 4.528, 18.888], [4.377, 0.98, 10.938], [6.43, 6.566, 7.757], [0.403, 5.715, 11.994], [1.25, 0.537, 7.642], [0.655, 1.933, 5.521], [3.642, 8.702, 6.967], [6.142, 5.999, 9.279], [5.962, 2.933, 13.482], [5.102, 6.786, 10.261], [10.074, 1.282, 9.282], [5.39, 9.866, 12.793], [0.728, 7.141, 8.158], [2.273, 1.949, 9.637], [9.621, 7.134, 5.611], [8.644, 1.46, 8.496], [10.139, 5.967, 7.915], [3.02, 0.403, 5.849], [4.628, 5.823, 13.05], [10.078, 1.042, 12.991], [5.865, 8.023, 10.992], [9.329, 1.796, 11.79], [9.66, 7.932, 11.531], [2.797, 6.521, 15.336], [0.461, 9.756, 5.416], [6.068, 8.416, 12.553], [0.999, 1.764, 8.678], [4.468, 5.829, 11.42], [2.16, 6.698, 7.505], [0.954, 7.208, 9.751], [6.856, 2.694, 12.139], [4.944, 6.432, 7.042], [1.363, 0.512, 6.025], [7.845, 2.366, 9.635], [8.942, 0.935, 14.182], [7.773, 0.113, 8.27], [3.284, 0.672, 9.792], [8.379, 9.39, 6.099], [6.781, 2.558, 14.846], [7.14, 9.61, 7.156], [4.124, 10.233, 6.906], [3.674, 7.267, 7.678], [4.721, 1.841, 13.4], [10.28, 2.947, 6.506], [0.587, 7.182, 11.312], [8.912, 7.75, 12.964], [1.779, 9.708, 11.909], [8.187, 2.774, 11.186], [9.758, 4.001, 13.804], [0.056, 8.493, 7.562], [9.87, 8.713, 6.11], [4.352, 0.555, 12.501], [0.317, 10.278, 12.29], [1.734, 8.096, 12.06], [5.34, 4.437, 13.515], [9.86, 8.123, 14.198], [0.788, 1.736, 13.844], [9.252, 5.818, 6.559], [8.962, 2.128, 7.044], [5.503, 7.153, 13.401], [9.523, 4.994, 12.573], [9.746, 4.379, 5.915], [3.961, 7.389, 9.273], [6.796, 8.162, 7.82], [7.65, 5.815, 6.964], [4.055, 0.388, 8.4], [0.745, 3.134, 7.822], [2.31, 10.001, 10.388], [5.226, 6.685, 23.054], [0.191, 7.008, 18.976], [5.077, 0.25, 18.714], [8.886, 5.772, 19.076], [5.225, 2.801, 24.527], [6.963, 8.477, 20.526], [3.476, 4.097, 24.157], [1.65, 0.368, 19.362], [1.726, 2.801, 24.529], [6.977, 9.348, 24.155], [10.476, 0.318, 22.769], [6.976, 2.847, 22.573], [7.011, 1.874, 18.965], [5.228, 8.053, 24.525], [5.226, 10.493, 24.579], [3.646, 10.298, 15.72], [3.474, 2.846, 22.572], [1.694, 5.655, 19.319], [3.476, 9.347, 24.155], [8.721, 9.559, 20.713], [6.974, 4.097, 24.157], [10.435, 3.144, 20.456], [10.434, 9.725, 18.838], [5.062, 4.249, 20.22], [3.476, 0.319, 22.765], [7.182, 9.661, 18.677], [8.724, 6.683, 23.055], [10.479, 8.097, 22.568], [1.664, 9.466, 20.809], [8.686, 1.717, 20.906], [10.476, 9.345, 24.156], [1.753, 1.674, 20.925], [3.477, 5.57, 22.768], [1.795, 4.204, 20.703], [5.224, 1.782, 20.926], [1.726, 6.683, 23.053], [0.7, 2.282, 16.407], [8.513, 4.003, 16.529], [7.037, 7.084, 19.078], [8.726, 8.052, 24.526], [8.726, 10.494, 24.584], [6.909, 3.186, 20.489], [2.779, 4.021, 18.346], [8.699, 4.26, 20.641], [10.477, 2.845, 22.575], [8.769, 0.511, 19.217], [10.455, 8.366, 20.463], [3.509, 2.929, 20.427], [8.874, 7.015, 17.215], [5.227, 1.434, 23.054], [3.477, 8.096, 22.57], [1.726, 5.243, 24.58], [5.226, 5.243, 24.582], [5.394, 5.834, 18.849], [1.726, 1.433, 23.057], [8.727, 2.802, 24.53], [3.161, 5.228, 16.275], [3.201, 9.64, 18.895], [8.722, 5.243, 24.583], [6.974, 5.569, 22.767], [1.782, 6.941, 20.935], [6.98, 8.098, 22.569], [1.726, 8.051, 24.524], [6.978, 0.321, 22.767], [1.727, 10.492, 24.582], [3.482, 8.251, 20.405], [10.475, 4.097, 24.159], [4.985, 9.003, 17.482], [5.243, 7.006, 20.849], [8.821, 6.953, 20.832], [8.728, 1.434, 23.058], [10.474, 5.569, 22.769], [5.841, 6.493, 16.996], [1.334, 6.97, 15.757], [9.592, 2.761, 15.42], [3.51, 3.891, 16.982], [3.474, 6.688, 18.953], [8.38, 9.317, 16.112], [8.501, 6.184, 13.053], [3.48, 1.562, 18.914], [5.23, 9.529, 20.407], [8.42, 1.446, 16.774], [7.293, 0.375, 15.472], [3.214, 6.012, 13.846], [6.938, 2.999, 17.146], [4.507, 9.102, 16.015], [10.288, 8.305, 16.088], [5.88, 1.013, 16.876], [7.096, 7.995, 17.155], [3.248, 2.695, 16.118], [3.787, 7.8, 15.628], [10.469, 1.71, 19.055], [5.005, 3.981, 17.364], [7.125, 4.514, 18.737], [5.906, 9.141, 15.331], [0.906, 9.971, 16.009], [1.894, 1.083, 15.426]]}, "structure_after_r2SCAN": {"cell_angstrom": [10.5, 10.5, 30.0], "elements": "O O O O O O Si O O O O O Si Si O O Si O O Si O O Si Si O O O Si O Si Si O O O O O Si O O O Si O O Si Si Si O Si Si Si Si Si O O Si Si O O O O O Si O O Si O O O O O O O Hf O Hf Hf O Hf Hf Hf O Hf O O O O O O O Hf Hf O Hf Hf O O O O Hf O O O Hf O O O O Hf O O O O O Hf O O O Hf Hf Hf O Hf O O O Hf Hf O O O O O O O O O O Hf Hf O O O Hf O O O Zr P O O O O O O Zr O Zr P Zr O Zr O O O O O O O Zr", "tags": "1101110100001111010000111111010101100110101000101111100111111001100000012111212122221221212121112122112121121112211121111222212211221222212111221111111111111111111111111", "positions_angstrom": [[8.815, 4.346, 11.212], [2.905, 10.542, 12.891], [5.738, 10.232, 6.529], [7.662, 8.76, 12.89], [10.707, 4.692, 18.718], [4.409, 1.053, 10.915], [6.43, 6.566, 7.757], [0.44, 5.768, 11.934], [1.25, 0.537, 7.642], [0.655, 1.933, 5.521], [3.642, 8.702, 6.967], [6.142, 5.999, 9.279], [6.018, 2.992, 13.432], [5.116, 6.805, 10.244], [10.075, 1.268, 9.267], [5.412, 9.879, 12.713], [0.728, 7.141, 8.158], [2.264, 1.943, 9.645], [9.621, 7.134, 5.611], [8.644, 1.46, 8.496], [10.139, 5.967, 7.915], [3.02, 0.403, 5.849], [4.688, 5.87, 13.007], [10.169, 1.148, 12.879], [5.895, 8.047, 10.94], [9.378, 1.886, 11.698], [9.713, 8.002, 11.468], [2.941, 6.649, 15.258], [0.461, 9.756, 5.416], [6.131, 8.448, 12.494], [0.999, 1.764, 8.678], [4.497, 5.844, 11.391], [2.16, 6.698, 7.505], [1.003, 7.251, 9.731], [6.884, 2.76, 12.074], [4.944, 6.432, 7.042], [1.363, 0.512, 6.025], [7.853, 2.407, 9.589], [9.051, 1.022, 14.07], [7.773, 0.113, 8.27], [3.313, 0.699, 9.788], [8.379, 9.39, 6.099], [6.885, 2.652, 14.762], [7.14, 9.61, 7.156], [4.124, 10.233, 6.906], [3.674, 7.267, 7.678], [4.796, 1.868, 13.376], [10.28, 2.947, 6.506], [0.634, 7.241, 11.286], [8.976, 7.813, 12.906], [1.833, 9.748, 11.892], [8.212, 2.848, 11.125], [9.819, 4.047, 13.685], [0.056, 8.493, 7.562], [9.87, 8.713, 6.11], [4.409, 0.598, 12.465], [0.379, 10.363, 12.19], [1.771, 8.142, 12.064], [5.366, 4.478, 13.488], [9.955, 8.17, 14.116], [0.89, 1.856, 13.703], [9.252, 5.818, 6.559], [8.962, 2.128, 7.044], [5.602, 7.175, 13.345], [9.553, 5.058, 12.489], [9.746, 4.379, 5.915], [3.961, 7.389, 9.273], [6.796, 8.162, 7.82], [7.65, 5.815, 6.964], [4.055, 0.388, 8.4], [0.745, 3.134, 7.822], [2.405, 9.989, 10.385], [5.454, 6.883, 22.874], [0.412, 7.181, 18.784], [5.275, 0.4, 18.577], [9.106, 5.927, 18.916], [5.453, 2.999, 24.347], [7.189, 8.651, 20.347], [3.703, 4.295, 23.977], [1.859, 0.536, 19.185], [1.954, 3.0, 24.35], [7.205, 9.546, 23.975], [10.704, 0.516, 22.589], [7.204, 3.046, 22.393], [7.229, 2.027, 18.8], [5.456, 8.251, 24.345], [5.453, 10.692, 24.399], [3.846, 10.425, 15.648], [3.702, 3.044, 22.392], [1.912, 5.826, 19.141], [3.704, 9.546, 23.975], [8.95, 9.746, 20.534], [7.201, 4.295, 23.977], [10.664, 3.318, 20.281], [10.647, 9.88, 18.624], [5.284, 4.411, 20.058], [3.704, 0.518, 22.586], [7.4, 9.804, 18.519], [8.952, 6.882, 22.875], [10.707, 8.296, 22.389], [1.867, 9.659, 20.631], [8.896, 1.908, 20.724], [10.704, 9.543, 23.976], [1.972, 1.865, 20.739], [3.705, 5.768, 22.588], [2.022, 4.396, 20.534], [5.448, 1.951, 20.745], [1.953, 6.882, 22.873], [0.934, 2.328, 16.278], [8.732, 4.106, 16.375], [7.243, 7.227, 18.923], [8.954, 8.25, 24.346], [8.953, 10.692, 24.404], [7.144, 3.351, 20.317], [2.979, 4.132, 18.19], [8.926, 4.447, 20.476], [10.705, 3.043, 22.395], [8.978, 0.68, 19.036], [10.673, 8.543, 20.276], [3.726, 3.099, 20.252], [9.056, 7.126, 17.059], [5.455, 1.632, 22.875], [3.705, 8.295, 22.39], [1.953, 5.441, 24.4], [5.453, 5.442, 24.402], [5.609, 5.985, 18.709], [1.954, 1.632, 22.877], [8.955, 3.001, 24.35], [3.38, 5.368, 16.165], [3.396, 9.784, 18.719], [8.95, 5.441, 24.403], [7.202, 5.768, 22.588], [1.989, 7.128, 20.748], [7.207, 8.296, 22.39], [1.953, 8.25, 24.344], [7.206, 0.52, 22.587], [1.955, 10.691, 24.403], [3.693, 8.416, 20.229], [10.703, 4.296, 23.979], [5.196, 9.099, 17.374], [5.46, 7.18, 20.675], [9.044, 7.143, 20.654], [8.956, 1.633, 22.878], [10.701, 5.768, 22.589], [6.042, 6.603, 16.837], [1.478, 7.061, 15.704], [9.806, 2.829, 15.32], [3.718, 4.009, 16.831], [3.692, 6.839, 18.791], [8.563, 9.446, 15.998], [8.542, 6.251, 12.979], [3.697, 1.71, 18.755], [5.44, 9.688, 20.246], [8.618, 1.566, 16.638], [7.454, 0.476, 15.366], [3.27, 6.13, 13.756], [7.135, 3.144, 16.993], [4.687, 9.211, 15.922], [10.46, 8.425, 15.996], [6.076, 1.125, 16.759], [7.286, 8.108, 17.006], [3.444, 2.846, 15.93], [3.929, 7.935, 15.522], [10.676, 1.872, 18.896], [5.209, 4.091, 17.217], [7.343, 4.664, 18.568], [6.069, 9.242, 15.203], [1.094, 10.08, 15.775], [2.105, 1.179, 15.226]]}, "run_times": ["melt and quench of 2 cells with the learned potential PET-MAD, 64 runs (169 atoms): 2,249 to 5,240 s each on 4 vCPUs (AMD EPYC, Intel Xeon).", "r²SCAN relaxation, 126 runs (169 atoms): 118 to 813 s each on 16 vCPUs (AMD EPYC, Intel Xeon).", "HSE06 single point, 3 runs (169 atoms): 500 to 731 s each on 16 vCPUs (AMD EPYC)."]}